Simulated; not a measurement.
{"formula": "As2Te3", "space_group": "C2/m", "property": "relaxed structure and ground state", "method": {"name": "B3LYP", "program": "dft", "in_general": "The crystal is relaxed with density functional theory in a plane-wave PAW code, using B3LYP, a hybrid functional that was fitted to molecules, with a fifth of exact exchange, with spin. DFT starts from a learned potential's guess (PET-MAD or PET-OMat) where that lies near the starting structure, and from the starting structure too where the guess goes far. A few collinear magnetic orders are tried wherever a moment survives, and the relaxation keeps the starting symmetry unless such an order lowers it. All this is at 0 K, for perfectly ordered crystals, without zero-point energy, spin–orbit coupling, a Hubbard U or long-range dispersion forces. Here r²SCAN relaxes each crystal first and searches its magnetic orders. B3LYP then relaxes it again on a coarser k-mesh, and its energy is corrected to the usual mesh by the change that r²SCAN shows between the two. In HSE06, where we tested it, that leaves an error of about 2 meV per atom in an insulator, and up to 20 in a metal. Where both functionals give a crystal no moments and a gap of over 0.15 eV, and r²SCAN shows that the coarser mesh displaces its structure, that is corrected in the same way.", "caveats": ["Spin–orbit coupling, which is left out, may narrow this gap. In our tests on 257 tellurides, pooled over methods from PBE and r²SCAN to hybrids and G₀W₀, it took 0.2 eV off the gap in the median, and up to 0.6."]}, "caution": "Some of these results are doubtful; see the notes after them.", "values": {"volume_Å3_per_atom": 62.76, "density_g_per_cm3": 2.82, "formation_energy_eV_per_atom": 0.065, "band_gap_eV": 1.09, "least_direct_gap_eV": 1.18, "magnetic_order": "none"}, "structure": {"cell": {"a": 27.806, "b": 4.069, "c": 11.126, "beta": 94.44}, "sites": [["As", "4i", 0.1797, 0, 0.4069], ["As", "4i", 0.2713, 0, 0.8677], ["Te", "4i", 0.1868, 0, 0.9716], ["Te", "4i", 0.2638, 0, 0.3139], ["Te", "4i", 0.3668, 0, 0.7159]], "relaxed_in": "B3LYP", "starting_structure": "a measured one from the Crystallography Open Database", "before_relaxation": {"space_group": "C2/m", "cell": {"a": 14.337, "b": 4.015, "c": 9.887, "beta": 95.06}, "sites": [["As", "4i", 0.1129, 0, 0.4404], ["As", "4i", 0.299, 0, 0.8592], ["Te", "4i", 0.1253, 0, 0.9637], ["Te", "4i", 0.278, 0, 0.3406], ["Te", "4i", 0.4711, 0, 0.7116]]}}, "measured": ["The calculation began from the structure of COD 9017478 (Morin et al., Inorganic Chemistry 54, 9936, 2015)."], "notes_on_the_results": {"notes": ["Relaxed As₂Te₃: space group C2/m, 10 atoms in the primitive cell, 62.76 Å³ per atom, 2.82 g/cm³", "Neighbours: As1 has 3 Te (1 at 2.63 and 2 at 2.72 Å). As2 has 6 Te at 2.70 to 3.25 Å. Te1 has 3 As (1 at 2.70 and 2 at 2.89 Å). Te2 has 3 As (1 at 2.63 and 2 at 2.98 Å). Te3 has 3 As (2 at 2.72 and 1 at 3.25 Å, the nearest two 97° apart).", "The strongest bonds, judged by their lengths, form chains, and the shortest contact between those is As–Te at 3.94 Å.", "DFT ends in this structure both from the starting structure and from a learned potential's guess. Those two relaxations were in r²SCAN, from whose result B3LYP went on.", "Formation energy: 0.065 eV per atom, from grey As (space group R-3m) and trigonal Te (space group P3_121).", "Magnetism: no moments.", "r²SCAN had relaxed the crystal to 30.81 Å³ per atom.", "Band gap (B3LYP): 1.09 eV, indirect, from a point near k = (0.65, 0.17, 0) to the zone-boundary point k = (1, 0, −0.5). The least direct gap is 1.18 eV, at the zone-boundary point k = (1, 0, −0.5). Spin–orbit coupling, which is left out, may narrow this gap. In our tests on 257 tellurides, pooled over methods from PBE and r²SCAN to hybrids and G₀W₀, it took 0.2 eV off the gap in the median, and up to 0.6. On this structure r²SCAN's gap is 0.48 eV, and its least direct gap is 0.64 eV. Here k is in the reciprocal axes of the conventional cell."], "on_the_method": {"caveats": ["Its layers, chains or molecules are all but unbound in this functional, so its volume probably depends on where the relaxation stopped."]}}, "run_times": {"this_calculation": ["r²SCAN single point, 4 runs (10 atoms): from 8 s (20 k-points) to 18 s (80 k-points) on 4 vCPUs (AMD EPYC), summing to 47 s.", "r²SCAN relaxation, 2 runs (10 atoms): 11 s (81 k-points, 10 steps) and 19 s (120 k-points, 4 steps) on 16 vCPUs.", "r²SCAN relaxation, 2 runs (10 atoms, 7 steps): 13 s (36 k-points) and 14 s (40 k-points) on 4 vCPUs (AMD EPYC).", "B3LYP relaxation, 2 runs (10 atoms): 5.5 min (20 k-points, 17 steps) and 17 min (36 k-points, 28 steps) on 16 vCPUs.", "r²SCAN single point with band energies, 3 runs (10 atoms, 40 k-points): from 11 s (bands at 26 k-points) to 41 s (bands at 99 k-points) on 16 vCPUs (Intel Xeon), summing to 64 s.", "B3LYP single point (10 atoms, 20 k-points): 34 s on 32 vCPUs (Intel Xeon).", "B3LYP single point with band energies (10 atoms, 20 k-points, bands at 5 k-points): 65 s on 32 vCPUs (Intel Xeon).", "Together these used 7.4 vCPU-hours."]}}